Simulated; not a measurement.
{"formula": "ZrTi2AgN", "space_group": "P4/mmm", "property": "optical response and colour of a metal", "method": {"name": "r²SCAN", "program": "dft", "known_error": "In our tests on 21 metals, its reflectance near 633 nm missed the measured one by 4 percentage points in the median, but by 19 to 28 in copper, TiN and AuAl₂, and in an earlier test by 38 in VN."}, "notes": ["The spectrum is that of independent particles, without local fields or spin–orbit coupling. The free electrons' damping isn't calculated, but taken as 0.1 eV. The transitions between bands are smeared by 0.1 eV, and their lifetimes, which would smooth peaks and dips, are left out.", "A reflectance is a flat surface's at normal incidence, and the colour is that of its mirror reflection in daylight. They and ε are means over polarisations. The film is free-standing and has that mean ε, and the sunlight is AM1.5G. The sphere is far smaller than the wavelength, and a value for a range is a mean over photon energy. The dip is the lowest clear local minimum from 390 to 750 nm, and its place is only rough.", "r²SCAN puts the filled d bands of Ag too high, so any transitions from them begin too low, in a true metal by some tenths of an eV. These are the figures of the magnetic order that is given, and can change much with that order. The plasma energy and colour can be far off if the moments are false.", "The lowest plasmon is taken as the first energy at which ε₁ rises through zero with an ε₂ under 2, or under 5 if that zero is sharp. The strongest peak of energy loss can lie far higher. Over 8 eV ε₁ often grazes zero, so the plasmon can be many eV wide, and another zero could have counted. Its energy hasn't been tested against measurement.", "The remaining notes are on the crystal's structure and ground state.", "r²SCAN can give a metal moments that are too large, or that the real one lacks, and can choose the wrong order."], "values": {"unscreened_plasma_energy_of_free_electrons_eV": 2.68, "least_unscreened_plasma_energy_over_polarisations_eV": 2.36, "polarisation_of_plasmon_and_onset": "across c", "lowest_plasmon_eV": 13.68, "interband_onset_eV": null, "reflectance_percent": {"450 nm": 54, "550 nm": 49, "633 nm": 53, "650 nm": 53}, "permittivity_at_633_nm": {"ε1": 1.1, "ε2": 20}, "dip_in_reflectance": {"wavelength_nm": 550, "reflectance_percent": 49}, "interband_ε2": {"0.5 eV": 33, "0.75 eV": 28, "1 eV": 31, "1.25 eV": 30, "1.5 eV": 26, "2 eV": 19, "3 eV": 11, "5 eV": 6.0}, "colour_CIELAB": {"L*": 76, "a*": 2, "b*": -3, "C*": 4}, "sunlight_absorbed_by_an_opaque_piece_percent": 46, "daylight_through_a_10_nm_film_percent": 24, "width_of_hyperbolic_range_eV": 0.0, "absorption_of_a_small_sphere_in_water_um2_per_um3": {"400 to 700 nm": 16, "700 to 1350 nm": 4.7}, "mean_interband_ε2_from_800_to_2500_nm": 29}, "structure": {"cell": {"a": 4.144, "c": 4.483}, "sites": [["Zr", "1a", 0, 0, 0], ["Ti", "2e", 0, 0.5, 0.5], ["Ag", "1c", 0.5, 0.5, 0], ["N", "1b", 0, 0, 0.5]], "relaxed_in": "r²SCAN", "starting_structure": "a calculated one from the Alexandria database"}, "ground_state": {"method": "r²SCAN", "program": "dft", "energy_above_hull_meV_per_atom": 75, "magnetic_order": "antiferromagnetic"}, "notes_on_the_results": {"notes": ["The free electrons' plasma energy is 2.68 eV (2.8 across c and 2.4 along c). The plasmon is given for light polarised across c, where the crystal conducts best. That polarisation's ε₁ first rises through zero at 0.48 eV, but with an ε₂ of 37 that is too damped to count as a plasmon. The lowest zero that is sharp, or has little loss, is the plasmon at 13.68 eV.", "Up to 8 eV, the mean ε₂ of the transitions between bands has local peaks of 34 at 1.1 eV and 9.8 at 6.1 eV. For light polarised across c, the ε₂ of the transitions between bands is already over 1 at 0.3 eV, the lowest energy that is looked at, so no onset is given. A clear window, in which it stays under 1 just above the plasmon, is looked for only where the plasmon lies under 5 eV.", "At 633 nm, by axis, ε is 2.3 + 20i across c and −1.3 + 19i along c.", "The absorption of a small sphere of it in water has no strong, clear peak between 0.5 and 5 eV, but rises to 64 μm² per μm³ by 5 eV. The sphere's plasmon needs ε₁ near −3.5 and a small ε₂.", "From 4.02 eV to 4.51 eV, ε₁ is negative for one polarisation and positive for another, and that is the widest of several such stretches. But to count as hyperbolic it has to be larger in size than ε₂ in both, and no such range is 0.05 eV wide. Within that stretch it comes nearest at 4.13 eV, where ε is 0.77 + 7.1i across c and −0.87 + 7.5i along c."]}, "run_times": {"this_property": ["r²SCAN single point with independent-particle optics (10 atoms, 576 k-points, 139 bands, k·p interpolation between the k-points, spin-polarised): 5.6 min on 4 vCPUs (Intel Xeon)."]}}